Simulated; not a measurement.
{"formula": "LaScO3", "space_group": "Pnma", "property": "barrier to an ion's migration", "of": {"ion": "La", "charge": 3, "mechanism": "vacancy", "path": "the easiest that leads in all three directions"}, "method": {"name": "r²SCAN in a supercell, on paths from nudged elastic bands in the learned potential PET-MAD", "program": "The DFT code, with UPET 0.3.1 and ASE 3.30 for the paths"}, "notes": ["The barrier is the least energy, above the lowest form of one isolated vacancy, at which the hops that were found join into one network in three directions. The energy to make the vacancy, its binding to other defects, and zero-point motion are left out.", "The supercell has 80 atoms and repeats every 11.4 Å, with the crystal's lattice held. The vacancy is made by removing La³⁺, against a uniform background charge, so no polaron goes with it. A real vacancy may take a lower charge than that.", "The potential's own values and the size corrections come from structures that the learned potential PET-MAD relaxed and DFT didn't. The potential was trained on r²SCAN, and has no notion of charge.", "Each energy has its own size correction, for the strain between the defect and its periodic copies, which the potential finds in a cell of 320 atoms. By a sum over point charges, the charge's interaction with its copies makes the barrier too high by about 1.8 eV divided by the static permittivity, which wasn't calculated.", "The limiting hop is that of DFT's path, and needn't be the one that sets the potential's own barrier.", "Fixed settings of the search for hops, unless a run says otherwise: BFGS relaxes the defect's forms to 0.015 eV/Å or for 150 steps, whichever comes first. A band starts with 5 to 9 images between its ends, and has springs of 1 eV/Å² and the improved tangent. FIRE moves it to 0.3 eV/Å or for 25 steps, and then, with its top image climbing and looser limits for the others, to 0.04 eV/Å or for 80 steps. A band that passes a resting place is split there. A top image that hasn't settled is then moved on its own, by BFGS. A hop is given up if its ends relax to other places, if over 0.12 eV/Å is left on its top image, or if an atom jumps over 2.2 Å between images. In a larger cell BFGS relaxes each form and saddle to 0.01 eV/Å or for 110 steps, with a saddle kept from moving along its band. Any band still running 120 minutes into the search is stopped, and so is any relaxation at 180 minutes.", "Fixed settings of DFT's correction of a hop: it takes up to 10 quasi-Newton steps, which start from the potential's force constants and move no atom over 0.2 Å. They end once the next is predicted to change the energy by under 0.02 eV, or 0.06 after the last that is allowed, and that change is added. A saddle whose first forces reach 0.15 eV/Å (rms) is also tested by a step off it, if any step is left.", "The remaining notes are on the crystal's structure and ground state.", "The gap in r²SCAN is typically 20 to 30% too narrow, by our tests."], "caution": "Some of these results are doubtful; see the notes after them.", "structure": {"cell": {"a": 5.796, "b": 8.097, "c": 5.678}, "sites": [["La", "4c", 0.0438, 0.25, 0.4891], ["Sc", "4a", 0, 0, 0], ["O", "4c", 0.4679, 0.25, 0.598], ["O", "8d", 0.2042, 0.5522, 0.7043]], "relaxed_in": "r²SCAN", "starting_structure": "a measured one from the Crystallography Open Database"}, "values": {"barrier_in_all_three_directions_eV": 3.45, "hops_calculated_in_DFT": [{"between": "two La sites", "length_Å": 4.08, "saddle_above_the_lowest_form_eV": 3.32}, {"between": "two La sites", "length_Å": 4.14, "direction": "along ⟨101⟩", "saddle_above_the_lowest_form_eV": 3.45}, {"between": "two La sites", "length_Å": 3.97, "direction": "along ⟨101⟩", "saddle_above_the_lowest_form_eV": 3.72}], "neighbours_of_the_moving_ion": {"at_the_limiting_saddle": "4 O at 2.21 to 2.38 Å and 4 Sc at 3.06 to 3.12 Å", "nearest_other_atom_there": "O at 3.11 Å", "nearest_O_there_had_they_not_moved": "1.68 to 2.46 Å", "nearest_O_when_it_is_on_its_lattice_site": "6 at 2.39 to 2.70 Å"}, "size_correction_in_the_barrier_eV": -0.01, "by_the_learned_potential_alone": {"barrier_in_all_three_directions_eV": 3.35, "energies_along_the_limiting_hop_without_size_correction_eV": [0.0, 0.47, 2.08, 3.29, 2.44, 1.36, 0.76, 0.38, 0.01], "limiting_hop_bows_by_Å": 0.4}}, "ground_state": {"method": "r²SCAN", "program": "dft", "energy_above_hull_meV_per_atom": 0, "magnetic_order": "none"}, "notes_on_the_results": {"notes": ["On the potential's vacancy and saddle, r²SCAN found forces of 0.11 eV/Å (rms). Relaxing them in r²SCAN moved atoms by up to 0.06 Å. That took 1 step for the vacancy and 1 step for the saddle.", "The easiest path, which crosses the crystal along b, takes 3.32 eV, by a calculation that rests partly on structures which only the potential relaxed.", "The potential's own barrier is rough, as any over 3 eV is, since a potential learns few cells that are so squeezed.", "In the supercell the potential has 3.29 eV for the saddle that limits its own easiest path, and on the same structures, with no atom moved, a second potential, PET-OMat, has 3.13 eV.", "The search follows a limited number of forms and hops, and can miss a lower path. Of 6 candidate hops, 3 were followed to a saddle."]}, "run_times": {"this_property": ["The learned potential PET-MAD, relaxations and nudged elastic bands for a vacancy's hops (79 atoms, at least 3 paths, minima and saddles relaxed again with 319 atoms): 4.8 min on 16 vCPUs (AMD EPYC).", "The learned potential PET-MAD, finite-difference Hessian to precondition DFT's steps, 4 runs (79 atoms): 49 to 64 s each on 4 vCPUs (AMD EPYC), summing to 3.8 min.", "r²SCAN single point, 8 runs (79 atoms, 1 k-point, charged cell): 22 to 28 s each on 4 vCPUs (AMD EPYC), summing to 3.3 min.", "Together these used 1.8 vCPU-hours."]}}